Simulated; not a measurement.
{"formula": "Sr5Au2O8", "space_group": "I4/mmm", "property": "refractive index and optical absorption", "method": {"name": "r²SCAN by independent particles, moved to HSE06's gap, without excitons, local fields, phonons or spin–orbit coupling", "program": "dft", "known_error": "In our tests on 54 crystals with direct gaps over 1.2 eV, it missed the refractive index measured below the gap by 3% on average, while Abbe numbers were about a quarter too high, and absorption near the edge was often only half the measured."}, "notes": ["If p, d or f levels of Au form a band edge, spin–orbit coupling mixes them, which can brighten a weak or forbidden transition, though not one that parity forbids, and can shrink the spread between polarisations.", "If this gap lies between the filled and the empty d levels of Au, excitations within that shell can absorb light far below it.", "The onsets share the error of HSE06's gap. In our one test on a compound with trivalent Cu, Ag or Au, the mixed-valent AgO, HSE06's gap was a few tenths of an eV narrower than the measured one, though it often overstates other metals' gaps between d levels.", "Coordinates of k are in the reciprocal axes of the conventional cell.", "The remaining notes are on the crystal's structure and ground state.", "In our tests on compounds of Rh, Ir, Pd, Pt or Au with oxygen or a halogen, the gap in r²SCAN was typically 30 to 50% narrower than HSE06's, which may itself be too wide."], "values": {"refractive_index_at_long_wavelengths": 2.07, "electronic_permittivity": 4.28, "refractive_index_at_589_nm": 2.13, "refractive_index_at_589_nm_by_polarisation": {"across c": 2.21, "along c": 1.96}, "birefringence_at_long_wavelengths": 0.216, "birefringence_at_589_nm": 0.251, "abbe_number": 24, "onset_of_direct_absorption_at_1_per_μm_eV": 3.87, "onset_above_band_gap_eV": 0.89, "onset_of_direct_absorption_at_10_per_μm_eV": 4.84, "direct_absorption_at_589_nm_per_μm": 0, "efficiency_of_an_ideal_solar_cell_0.5_μm_thick_by_direct_absorption_percent": 0.5}, "structure": {"cell": {"a": 8.315, "c": 6.526}, "sites": [["Sr", "2a", 0, 0, 0], ["Sr", "8h", 0.2774, 0.2774, 0], ["Au", "4d", 0, 0.5, 0.25], ["O", "16n", 0, 0.2565, 0.2385]], "relaxed_in": "r²SCAN", "starting_structure": "a calculated one from the Materials Project"}, "ground_state": {"method": "r²SCAN", "program": "dft", "energy_above_hull_meV_per_atom": 0, "magnetic_order": "none"}, "notes_on_the_results": {"notes": ["Every transition is moved up by 1.25 eV, which makes the least direct gap 2.98 eV, as in HSE06. That is also its band gap.", "The transition across r²SCAN's least direct gap, at the zone-boundary point k = (1, 0, 0), is forbidden or nearly so: its Kane energy 2|p|²/m is under 0.01 eV. The first transition at that point whose mean Kane energy is 1 eV or more lies 2.04 eV higher.", "Direct absorption that is under 1 per μm, but can still matter in a thick piece, begins at the least direct gap of 2.98 eV.", "Some polarisation reaches 1 per μm at 3.79 eV, and at 4.87 eV all of them do, a spread of 1.08 eV. By axis, it is first reached at 3.79 eV across c and 4.87 eV along c.", "Up to 10 eV, the mean ε₂, smoothed, has a peak of 5.9 at 6.2 eV.", "Sunlight (AM1.5G) offers 2.0 mA/cm² above the band gap of 2.98 eV, of which a film 500 nm thick on a mirror, with no reflection at its front, absorbs 0.2. With only the radiative loss of a perfect absorber with that gap, a film's efficiency would be 0.5%.", "In hindsight, the test on AgO probably shows no error of HSE06's."]}, "run_times": {"this_property": ["HSE06 single point with band energies (15 atoms, 45 k-points, bands at 4 k-points): 20 s on 16 vCPUs (AMD EPYC).", "r²SCAN single point with independent-particle optics, 2 runs (15 atoms, 96 k-points): 12 s (1 k-point for the optics, 48 empty bands) and 2.4 min (73 empty bands) on 4 vCPUs (AMD EPYC).", "Together these used 16 vCPU-minutes."]}}